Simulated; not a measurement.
{"formula": "LiInNpCl6", "space_group": "P-31c", "property": "refractive index and optical absorption", "method": {"name": "r²SCAN+rVV10 by independent particles, moved to HSE06's gap, without excitons, local fields, phonons or spin–orbit coupling", "program": "dft", "known_error": "We have no test on magnets, and in our tests on 54 other crystals with direct gaps over 1.2 eV, it missed the refractive index measured below the gap by 3% on average."}, "notes": ["In a magnet one shift for all transitions is crude, and those within an ion's own shell, which colour many such crystals, are missing. With Np, spin–orbit coupling could lower the edge by anything from almost nothing to about 1.2 eV, and no value from this spectrum is corrected for that. If p, d or f levels of Np form a band edge, spin–orbit coupling mixes them, which can brighten a weak or forbidden transition, though not one that parity forbids. r²SCAN+rVV10 misplaces the f levels of Np, so the transitions from or to them are unreliable.", "Spin–orbit coupling, which is left out, splits a partly filled f shell, and may change the gap and this spectrum markedly.", "The onsets share the error of HSE06's gap. We have no test on such magnets, and in our tests on four magnetic dioxides of actinides HSE06 missed the measured gap by 0.3 eV on average.", "Coordinates of k are in the reciprocal axes of the conventional cell.", "The remaining notes are on the crystal's structure and ground state.", "A partly filled 5f shell has several states in r²SCAN, and a calculation can end in one that is up to 0.1 eV per atom above the lowest, with another gap and another ranking of the magnetic orders.", "The ground state's moments on neptunium are the spins alone, without the orbital moments that spin–orbit coupling brings. The real moments on neptunium, and their order, may be quite different, or they may vanish.", "r²SCAN puts the filled 5f levels of neptunium too high and the empty ones too low, so the real gap may be much wider than r²SCAN's, as it was by 1.5 to 2 eV in our tests of three dioxides.", "r²SCAN+rVV10 can choose the wrong magnetic order, or give one to a crystal that really has none."], "caution": "The crystal's structure or ground state is in some doubt; see the notes after the results.", "values": {"refractive_index_at_long_wavelengths": 1.92, "electronic_permittivity": 3.7, "refractive_index_at_589_nm": 2.19, "refractive_index_at_589_nm_by_polarisation": {"across c": 2.16, "along c": 2.24}, "birefringence_at_long_wavelengths": 0.024, "birefringence_at_589_nm": 0.085, "abbe_number": null, "onset_of_direct_absorption_at_1_per_μm_eV": 2.2, "onset_above_band_gap_eV": 0.2, "onset_of_direct_absorption_at_10_per_μm_eV": 2.3, "direct_absorption_at_589_nm_per_μm": 0, "efficiency_of_an_ideal_solar_cell_0.5_μm_thick_by_direct_absorption_percent": 14.9}, "structure": {"cell": {"a": 6.688, "c": 13.453}, "sites": [["Li", "2c", "1/3", "2/3", 0.25], ["In", "2b", 0, 0, 0], ["Np", "2d", "2/3", "1/3", 0.25], ["Cl", "12i", -0.005, 0.3646, 0.6397]], "relaxed_in": "r²SCAN+rVV10", "starting_structure": "a calculated one from the Alexandria database"}, "ground_state": {"method": "r²SCAN+rVV10", "program": "dft", "energy_above_hull_meV_per_atom": 121, "magnetic_order": "ferromagnetic", "kind_of_order_is_decided_in_this_method": false}, "notes_on_the_results": {"notes": ["Every transition is moved up by 0.94 eV, which makes the least direct gap 2.12 eV, as in HSE06. The band gap in HSE06 is 2.00 eV, and without a phonon or the flip of a spin nothing is absorbed between the two.", "The transition across r²SCAN+rVV10's least direct gap, at a point near k = (0.33, 0.33, 0.44), is weak: its Kane energy 2|p|²/m is 0.01 eV, as a mean over polarisations (0.02 across c and 0.00 along c). That is summed over the 2 transitions within about 0.03 eV of the lowest. The first transition at that point whose mean Kane energy is 1 eV or more lies 2.73 eV higher.", "Up to 9 eV, the mean ε₂, smoothed by 0.1 eV, has 5 peaks, of which the lowest in energy and the most prominent are 2.3 at 2.4 eV, 0.80 at 3.4 eV, 4.4 at 5.9 eV and 3.7 at 8.2 eV.", "The mean index doesn't rise from 656 nm to 486, where it is 2.06 and 1.56, so it has no Abbe number.", "Sunlight (AM1.5G) offers 14.5 mA/cm² above the band gap of 2.00 eV, of which a film 500 nm thick on a mirror, with no reflection at its front, absorbs 9.5 by direct transitions. With only the radiative loss of a perfect absorber with that gap, a film's efficiency would be 14.9%.", "The remaining notes are on the crystal's structure and ground state.", "The magnetic order is undecided, since the lowest states are too close to rank with confidence.", "The gap depends on the order: in r²SCAN+rVV10 and on the same k-points, another state, with opposed spins and no net moment, has a gap that is 0.05 eV wider."]}, "run_times": {"this_property": ["HSE06 single point with band energies (18 atoms, 18 k-points, bands at 5 k-points, spin-polarised): 4.7 min on 16 vCPUs (Intel Xeon).", "HSE06 single point with band energies (18 atoms, 18 k-points, bands at 5 k-points, spin-polarised): 3.4 min on 32 vCPUs (Intel Xeon).", "PBEsol+U single point, 2 runs (18 atoms, 12 k-points, spin-polarised): 12 s to 1.9 min each on 4 vCPUs (Intel Xeon).", "PBEsol+U search for the lowest filling of the orbitals (18 atoms, 12 k-points, spin-polarised, light settings): 3.1 min on 4 vCPUs (Intel Xeon).", "r²SCAN+rVV10 single point with independent-particle optics, 2 runs (18 atoms, 75 k-points, spin-polarised): 26 s (1 k-point for the optics, 53 empty bands) and 6.0 min (116 empty bands, k·p interpolation between the k-points) on 16 vCPUs.", "Together these used 5.1 vCPU-hours."]}}